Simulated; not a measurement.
{"formula": "Mg6SeS5", "space_group": "C2/m", "property": "point defect", "of": {"defect": "S vacancy", "site": ["S", "4g", 0, 0.3336, 0]}, "method": {"name": "HSE06 supercell at one k-point, with the atoms held where r²SCAN left them after a search in PBEsol, and corrected for its size", "program": "VASP 6.6.1, with our DFT code for the band gap and the permittivities, and pydefect 0.10.1 for the correction", "known_error": "Seven anion vacancies' levels were 0.5 eV from measured ones on average."}, "notes": ["The remaining notes are on the crystal's structure and ground state.", "The gap in r²SCAN is typically 20 to 30% too narrow, by our tests."], "caution": "Some of these results are doubtful; see the notes after them.", "values": {"host_band_gap_eV": 3.54, "stable_charges": [2, 1, 0], "further_charges_may_be_stable": true, "transition_levels": [{"charges": "+2/+1", "above_valence_band_eV": 2.25, "below_conduction_band_eV": 1.29}, {"charges": "+1/0", "above_valence_band_eV": 2.51, "below_conduction_band_eV": 1.03}]}, "structure": {"cell": {"a": 6.43, "b": 11.138, "c": 6.428, "beta": 109.47}, "sites": [["Mg", "4i", 0.2568, 0, 0.7463], ["Mg", "8j", 0.245, 0.3293, 0.7475], ["Se", "2a", 0, 0, 0], ["S", "2d", 0, 0.5, 0.5], ["S", "4g", 0, 0.3336, 0], ["S", "4h", 0, 0.1667, 0.5]], "relaxed_in": "r²SCAN", "starting_structure": "a calculated one from the Alexandria database"}, "ground_state": {"method": "r²SCAN", "program": "our DFT code", "energy_above_hull_meV_per_atom": 9, "magnetic_order": "none"}, "notes_on_the_results": {"notes": ["Charges from +2 to 0 were calculated, in a supercell of 48 atoms whose images lie 9.8 Å apart. There, at one mean-value k-point, away from Γ, VASP relaxed nine defect structures with PBEsol, and then, with r²SCAN, the best at each charge that the defect held. A relaxation stops, often at its first step in the second functional, once it is predicted to gain under 4 meV more in the first or 8 meV in the second, and that gain is counted. One that runs out of steps may have up to 50 meV left. The size correction (after Kumagai and Oba) uses a static permittivity of 15.3. Of three sites it is on the one that is lowest at a charge of +2, by 0.14 and 0.17 eV in PBEsol. Its other charges were started only there, and on another site its levels may differ.", "VASP then ran HSE06 on three of the defect's structures and on the perfect cell, with the atoms held. Those are the states that were stable in r²SCAN or might become so, and the hybrid hasn't tested any other charge. The valence-band top is the perfect cell's highest level, moved by r²SCAN's step from its k-point to the true top, and the gap of 3.5 eV is HSE06's by our DFT code.", "As the Fermi level rises through the gap, the defect's charge goes from +2 to +1, then 0. (+2/+1) lies 2.25 eV above the valence-band top and 1.29 eV below the conduction-band bottom. (+1/0) lies 2.51 eV above the valence-band top and 1.03 eV below the conduction-band bottom. No negative state was found to be stable in the gap.", "Counting from the valence-band top, the study from r²SCAN's energies, in the same gap, has (+2/+1) at 2.29 eV; (+1/0) at 2.63 eV.", "At a charge of +2, its 6 nearest Mg (at first 2.61 Å away) move about 0.3 Å outwards. At a charge of +1, with one unpaired electron, its 6 nearest Mg (at first 2.61 Å away) move about 0.1 Å outwards. At a charge of 0, its 6 nearest Mg (at first 2.61 Å away) move about 0.1 Å inwards.", "No run was made at a negative charge, since the search stops where PBEsol shows no level of the defect's own for more electrons, so such a state isn't ruled out.", "HSE06 often makes so wide a gap too narrow, by a few tenths of an eV or, in the widest, by over 2 eV, so levels may lie further from one edge or both than is given, and one just inside the true gap may be missed."]}, "run_times": {"this_property": ["Our DFT code, r²SCAN single point (12 atoms, 36 k-points): 8 s on 4 vCPUs (AMD EPYC).", "Our DFT code, HSE06 single point with band energies (12 atoms, 3×3×3 k-mesh, bands at 3 k-points): 40 s on 16 vCPUs (AMD EPYC).", "Our DFT code, r²SCAN single point with band energies (12 atoms, 100 k-points, bands at 4 k-points): 9 s on 4 vCPUs (AMD EPYC).", "Our DFT code, r²SCAN DFPT Γ-point phonons, permittivity and Born charges with their ground state (12 atoms, 36 k-points, further k-points of its own for the field's response): 37 s on 16 vCPUs (AMD EPYC).", "pydefect, finite-size charge corrections, 10 runs: 2 to 3 s each on 4 vCPUs, summing to 22 s.", "Its runs, timed or not, include those on the perfect crystal, and the semilocal search for the defect's structures."]}}